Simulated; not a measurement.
{"formula": "Zr4O", "space_group": "Cmce", "property": "electric field gradients and quadrupole couplings", "method": {"name": "r²SCAN", "program": "dft", "known_error": "In our tests on 74 crystals, 83 quadrupole couplings of various elements lay typically 10% from the measured ones, and within 25% four times in five, though small ones can be far off."}, "notes": ["The gradients are for atoms at rest. Vzz is the tensor's principal value of largest size. A coupling is the size of eQVzz/h, for the isotope's tabulated quadrupole moment Q (Stone, IAEA, INDC(NDS)-0833, 2021). A site's number counts its element's sites in the structure's order."], "caution": "Some of these results are doubtful; see the notes after them.", "values": {"sites": {"Zr1": {"Vzz_1e21_V_per_m2": 4.3, "asymmetry": 0.46, "isotope": "91Zr", "quadrupole_coupling_size_MHz": 18.3, "highest_NQR_line_MHz": 5.28}, "Zr2": {"Vzz_1e21_V_per_m2": -3.93, "asymmetry": 1.0, "isotope": "91Zr", "quadrupole_coupling_size_MHz": 16.7, "highest_NQR_line_MHz": 4.43}, "O": {"Vzz_1e21_V_per_m2": 0.58, "asymmetry": 0.89, "Vzz_axis": "along b", "isotope": "17O", "quadrupole_coupling_size_MHz": 0.361, "highest_NQR_line_MHz": 0.097}}}, "structure": {"cell": {"a": 6.505, "b": 11.406, "c": 5.172}, "sites": [["Zr", "8e", 0.25, 0.078, 0.25], ["Zr", "8f", 0, 0.1671, 0.7507], ["O", "4a", 0, 0, 0]], "relaxed_in": "r²SCAN", "starting_structure": "a calculated one from the Alexandria database"}, "ground_state": {"method": "r²SCAN", "program": "dft", "energy_above_hull_meV_per_atom": 13, "magnetic_order": "none"}, "notes_on_the_results": {"notes": ["By Löwdin's projections, O's p orbital along the axis of Vzz holds 1.63 electrons, and the two across it 1.65 each on average. These counts move charge from anions to cations, so they compare only between sites with like neighbours, and to about 0.03 electron. In our tests an imbalance of under 0.2 electron followed the gradient poorly.", "At Zr1 and Zr2, a coarser mesh of k-points may change the gradient by up to a quarter, or by 0.04 × 10²¹ V/m² where it is small.", "Where the asymmetry is near 1, Vzz's sign and axis say little.", "The remaining notes are on the crystal's structure and ground state.", "Another structure of this formula, one from the Materials Project in space group R-3, lies 13 meV per atom below the crystal."]}, "run_times": {"this_property": ["r²SCAN single point with electric field gradients, 2 runs (10 atoms): 11 s (960 k-points) and 21 s (2,048 k-points) on 16 vCPUs (AMD EPYC).", "r²SCAN single point (10 atoms, 504 k-points): 26 s on 4 vCPUs (AMD EPYC).", "Together these used 10 vCPU-minutes."]}}